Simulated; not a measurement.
{"formula": "Cr2Ru", "space_group": "Fd-3m", "property": "magnetic ground state among collinear orders", "method": {"name": "r²SCAN", "program": "dft", "known_error": "On metals of V to Ni other than oxides and halides in our tests, it told rightly whether a magnet has a net moment or is an antiferromagnet in 82 of 96, made strong magnets' net moments 14% too large on average, and gave moments to 13 of 22 that have no magnetic order. Its competing phases and elements may have used any of our builds. Put on one zero, their energies agreed within 0.13 meV per atom in nine of ten, but about one magnetic run in fifty ended in another state."}, "notes": ["The moments are spins alone, and a site's is that within a sphere whose radius is about 0.4 of its atom's shortest bond.", "r²SCAN puts the magnetic metals Cr, Fe and Co too low in energy beside many of their compounds, so one that has been made can seem unstable, most of all where that element is among its competing phases.", "Plain r²SCAN's moments in the antiferromagnetic metals that we tested were about right where the measured ones are large, but 1 to 2 μB too high where those are about 2 μB or less. Plain r²SCAN also gives moments, small or large, to many metals that have no magnetic order."], "caution": "Some of these results are doubtful; see the notes after them.", "structure": {"origin_choice": 2, "cell": {"a": 6.618}, "sites": [["Cr", "16c", 0, 0, 0], ["Ru", "8b", 0.375, 0.375, 0.375]], "relaxed_in": "r²SCAN", "starting_structure": "a calculated one from the Open Quantum Materials Database"}, "values": {"magnetic_order": "antiferromagnetic", "kind_of_order_is_decided_in_this_method": false, "net_moment_μB_per_formula_unit": 0.0, "site_moments_μB": {"Cr": [0.2, -0.2]}, "list_of_orders": [{"order": "the ground state's order (spins opposed in 2/3 of the Cr–Cr pairs at 2.34 Å)", "energy_meV_per_magnetic_atom": -1.5}, {"order": "parallel spins on Cr (0.3 μB on only 1/4 of the Cr)", "energy_meV_per_magnetic_atom": -0.8}, {"order": "no moments", "energy_meV_per_magnetic_atom": 0}]}, "ground_state": {"method": "r²SCAN", "program": "dft", "energy_above_hull_meV_per_atom": 218}, "notes_on_the_results": {"notes": ["By their coarse meshes of k-points, the list's energies can be several meV off.", "The magnetic order is undecided, since the lowest states are too close to rank with confidence. The values are for one of them. Spins are opposed in 2/3 of the Cr–Cr pairs at 2.34 Å. The spins form alternating (100) layers, 1.7 Å apart. DFT often gives a metal weak moments that the real one lacks, so this one's may not be real.", "This is the lowest state found from 12 collinear starts. The list's distances and energies, per Cr, are from rougher runs with fewer k-points, on the structure relaxed from parallel spins. With the full k-points, and relaxed only where that promised a gain, this state lies 0.1 meV per Cr below the state whose large Cr spins are parallel."]}}